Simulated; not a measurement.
{"formula": "Ti6Al2Ge", "space_group": "P-62m", "property": "relaxed structure and formation energy", "method": {"name": "r²SCAN", "program": "dft", "known_error": "On alloys and other crystals with few anions or none in our tests, it missed measured formation enthalpies by 0.05 eV per atom and volumes by 1.5% on average. Its competing phases and elements may have used any of our builds. Put on one zero, their energies agreed within 0.13 meV per atom in nine of ten, but about one magnetic run in fifty ended in another state."}, "notes": ["A learned potential took the relaxation's first steps, and DFT finished it. No distortion of lower symmetry was looked for, except any that an order of spins or orbitals brings, so the crystal may be unstable against one.", "The hull is built from a list of measured and predicted phases of these elements, in the same method. Most of those were relaxed by a learned potential and then loosely by DFT, which in a few left the potential's cell as it was.", "In our tests the cohesive energies of 22 transition metals missed by 0.4 eV per atom on average, and a compound carries its elements' errors in proportion.", "The states at the Fermi level are averaged over about 0.1 eV.", "A label such as Ti1 counts that element's sites, in the structure's order.", "The formation energy is relative to ω-Ti (lower in r²SCAN than its usual form), fcc Al and diamond Ge.", "Our list of phases has no other structure of this formula, so none was compared.", "r²SCAN can give a metal moments that are too large, or that the real one lacks, and can choose the wrong order."], "caution": "Some of these results are doubtful; see the notes after them.", "structure": {"cell": {"a": 7.289, "c": 3.28}, "sites": [["Ti", "3f", 0.2698, 0, 0], ["Ti", "3g", 0.6094, 0, 0.5], ["Al", "2c", "1/3", "2/3", 0], ["Ge", "1b", 0, 0, 0.5]], "relaxed_in": "r²SCAN", "before_relaxation": {"source": "a calculated one from the Alexandria database", "space_group": "P-62m", "cell": {"a": 7.295, "c": 3.288}, "sites": [["Ti", "3f", 0.2723, 0, 0], ["Ti", "3g", 0.6101, 0, 0.5], ["Al", "2c", "1/3", "2/3", 0], ["Ge", "1b", 0, 0, 0.5]]}}, "values": {"formation_energy_eV_per_atom": -0.407, "energy_above_hull_meV_per_atom": 51, "cohesive_energy_eV_per_atom": 4.76, "band_gap_eV": 0.0, "states_at_fermi_level_per_eV_per_atom": 0.76, "unenhanced_sommerfeld_coefficient_mJ_per_K2_per_mol_of_atoms": 1.79, "density_g_per_cm3": 4.55, "volume_Å3_per_atom": 16.77, "magnetic_order": "antiferromagnetic", "kind_of_order_is_decided_in_this_method": true, "net_moment_μB_per_formula_unit": 0.0, "dimensions_of_bonding": 3, "is_polar": false, "nearest_neighbours_Å": {"Ti–Ge": 2.56, "Ti–Al": 2.69}, "neighbours": {"Ti1": "2 Ge at 2.56 Å, 2 Al at 2.69 Å and 10 Ti at 2.97 to 3.41 Å", "Ti2": "4 Al at 2.78 Å, 1 Ge at 2.85 Å and 8 Ti (2 at 2.97, 4 at 3.01 and 2 at 3.28 Å)", "Al": "9 Ti (3 at 2.69 and 6 at 2.78 Å) and 2 Al at 3.28 Å", "Ge": "9 Ti (6 at 2.56 and 3 at 2.85 Å)"}, "shortest_distances_of_other_pairs_Å": {"Ge–Ge": 3.28}, "lowest_mixture_of_other_formulas": [{"formula": "Ti3Al", "space_group": "P6_3/mmc", "share_of_atoms": 0.518, "formation_energy_eV_per_atom": -0.296, "structure_is_from": "the Materials Project"}, {"formula": "Ti5Ge3", "space_group": "P6_3/mcm", "share_of_atoms": 0.296, "formation_energy_eV_per_atom": -0.75, "structure_is_from": "the Materials Project"}, {"formula": "TiAl", "space_group": "P4/mmm", "share_of_atoms": 0.185, "formation_energy_eV_per_atom": -0.444, "structure_is_from": "the Materials Project"}], "energy_above_that_mixture_meV_per_atom": 51}, "notes_on_the_results": {"notes": ["In its magnetic order, a distortion strains the crystal by up to 0.3%, which is averaged out in the structure that is given."]}, "run_times": {"relaxation_and_ground_state": ["The learned potential PET-MAD, first guess at the structure, which DFT may not use (9 atoms): 9 s on 4 vCPUs (AMD EPYC).", "r²SCAN single point, 7 runs (9 atoms): from 11 s (63 k-points, spin-polarised) to 33 s (432 k-points, spin-polarised, light settings) on 4 vCPUs (AMD EPYC), summing to 2.5 min.", "r²SCAN single point, 6 runs (spin-polarised): from 11 s (9 atoms, 432 k-points, light settings) to 67 s (18 atoms, 512 k-points) on 16 vCPUs (AMD EPYC), summing to 2.8 min.", "r²SCAN relaxation, 2 runs (9 atoms, 6 steps): 17 s (275 k-points) and 21 s (300 k-points) on 4 vCPUs (AMD EPYC).", "r²SCAN relaxation, 2 runs: 11 s (9 atoms, 735 k-points, 4 steps) and 48 s (18 atoms, 135 k-points, spin-polarised, 5 steps) on 16 vCPUs (AMD EPYC).", "r²SCAN single point with band energies (18 atoms, 512 k-points, bands at 141 k-points, spin-polarised): 1.8 min on 16 vCPUs (AMD EPYC).", "Together these used 1.7 vCPU-hours."]}}